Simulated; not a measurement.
{"formula": "RbDyO2", "space_group": "R-3m", "property": "orbital make-up of the electronic states", "method": {"name": "r²SCAN, with Löwdin's projections of the states", "program": "our DFT code", "known_error": "In our tests on 61 crystals, our DFT code and VASP agreed within 0.05 eV on a centre and 1 point on a share nine times in ten, but another choice of orbitals often changes a share by 10 to 60% of itself, and typically moves a centre by 0.1 eV, or by 0.3 for an early metal's d and 0.7 for a metal's p."}, "notes": ["Our DFT code projects the states on free atoms' orbitals, made orthogonal by Löwdin's method, and our own script averages over energy, so counts and shares are approximate.", "A shell's centre is the mean energy of the middle 80% of its filled states, over all its element's atoms, and its marks are the means around their 10% and 90% points. Its count includes its share of the bonds, so a formally empty shell has one too.", "What a shell has below the lowest energy that is counted, as in the 2s bands of N, O and F, is left out, so its count can be short.", "Energies are from the valence-band top, and states are counted down to −12 eV, or −17 for Rb 4p. A shell may have gaps between its marks, so its centre is a mean and needn't be a level. Weight in a distant band can pull a mark far out, and the centre too.", "The shares of the highest filled and the lowest empty state are means over any states that are degenerate with them. Those within 0.3 eV can differ, since a flatter band nearby can outweigh that state.", "The d shell of Dy is wide enough to take in part of the neighbours' states, so its weight in the filled states can be too high.", "These states are calculated without spin–orbit coupling, which would split Rb 4p.", "The remaining notes are on the crystal's structure and ground state.", "Dy is calculated as trivalent, with its 4f electrons held in the core, so their moment and levels are left out. Its PAW file is pslibrary's, regenerated with an added f projector that was set by agreement with VASP.", "The gap in r²SCAN is usually too narrow, but the 4f levels that are left out, above all Pr's and Tb's, can really lie inside a wide gap, and make the real one narrower still."], "caution": "Some of these results are doubtful; see the notes after them.", "values": {"filled_shells": {"Rb 4p": {"electrons_per_atom": 5.9, "centre_eV": -9.99, "lower_mark_eV": -10.8, "upper_mark_eV": -9.6}, "Dy 5d": {"electrons_per_atom": 1.3, "centre_eV": -1.6, "lower_mark_eV": -2.4, "upper_mark_eV": -0.7}, "O 2p": {"electrons_per_atom": 5.1, "centre_eV": -1.05, "lower_mark_eV": -2.1, "upper_mark_eV": -0.2}}, "shares_within_0.3_eV_of_the_valence_band_top_percent": {"O 2p": 95, "Dy 5d": 1, "the rest": 4}, "shares_within_0.3_eV_of_the_conduction_band_bottom_percent": {"Dy 5d": 49, "O 2p": 5, "the rest": 47}, "shares_of_the_highest_filled_state_percent": {"O 2p": 98, "the rest": 2}, "shares_of_the_lowest_empty_state_percent": {"Dy 5d": 49, "O 2p": 4, "the rest": 47}}, "structure": {"cell": {"a": 3.478, "c": 19.527}, "sites": [["Rb", "3a", 0, 0, 0], ["Dy", "3b", 0, 0, 0.5], ["O", "6c", 0, 0, 0.2253]], "relaxed_in": "r²SCAN", "starting_structure": "a measured one from the Crystallography Open Database"}, "ground_state": {"method": "r²SCAN", "program": "our DFT code", "energy_above_hull_meV_per_atom": 0, "magnetic_order_without_4f_moments": "none"}, "notes_on_the_results": {"notes": ["The highest energy at which Rb 4p holds most of the states is −9.33 eV, and the next band begins 6.55 eV above that.", "The rest of the states lies in shells that aren't named, such as most elements' outer s, or in no orbital, as between the atoms. At the conduction-band bottom it is so large that the named shells are a poor description. Most metals' empty p shells aren't projected on, so their neighbours' counts and shares take in part of that weight."]}, "run_times": {"this_property": ["Our DFT code, r²SCAN single point with density of states (4 atoms, 9×9×9 k-mesh, 19×19×19 k-mesh for the density of states): 22 s on 4 vCPUs (AMD EPYC)."]}}